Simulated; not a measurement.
{"formula": "Na5AcBr8", "space_group": "I-4", "property": "Bader charges", "method": {"name": "r²SCAN+rVV10, with Bader's analysis of the density", "program": "our DFT code", "known_error": "In our tests on over 100 crystals, our DFT code's and VASP's mean charges of an element differed by 0.01 e in the median, and by about 0.3 e at most, in perchlorates, where our DFT code's match a calculation with all the electrons."}, "notes": ["A Bader charge is not an oxidation state: in a salt it's usually smaller, and in an alloy it also counts how the atoms share the space.", "Our own script averages the atoms' charges, and gives any maximum of the density on a bond between two like atoms of a non-metal or metalloid to those atoms.", "The values leave out spin–orbit coupling.", "The remaining notes are on the crystal's structure and ground state.", "The gap of a halide in r²SCAN+rVV10 is typically 25 to 35% too narrow, by our tests.", "With spin–orbit coupling a gap in r²SCAN+rVV10 is usually too narrow, so it needn't be nearer the real one than the gap without."], "values": {"mean_charges_e": {"Na": 0.88, "Ac": 2.16, "Br": -0.82}, "mean_basin_volumes_Å3": {"Na": 10.1, "Ac": 24.1, "Br": 39.2}}, "structure": {"cell": {"a": 9.32, "c": 8.933}, "sites": [["Na", "2a", 0, 0, 0], ["Na", "8g", 0.1339, 0.2524, 0.64], ["Ac", "2c", 0, 0.5, 0.25], ["Br", "8g", 0.0459, 0.3088, 0.9472], ["Br", "8g", 0.0603, 0.1875, 0.3315]], "relaxed_in": "r²SCAN+rVV10", "starting_structure": "a calculated one from the Alexandria database"}, "ground_state": {"method": "r²SCAN+rVV10", "program": "our DFT code", "energy_above_hull_meV_per_atom": 51, "magnetic_order": "none"}, "run_times": {"this_property": ["Our DFT code, r²SCAN+rVV10 single point with Bader charges (14 atoms, 96 k-points): 68 s on 4 vCPUs (Intel Xeon)."]}}